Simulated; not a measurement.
{"formula": "As2Se3", "space_group": "P-1", "property": "point defect", "of": {"defect": "As vacancy", "site": ["As", "2i", 0.0573, 0.1292, 0.1643]}, "method": {"name": "r²SCAN+rVV10 supercell at one k-point, searched from several starting structures in PBEsol, corrected for its size, and set against HSE06's band edges", "program": "VASP 6.6.1, with our DFT code for the band edges and the permittivity, and pydefect 0.10.1 for the correction"}, "notes": ["The remaining notes are on the crystal's structure and ground state.", "The gap in r²SCAN+rVV10 is typically 20 to 30% too narrow, by our tests."], "caution": "Some of these results are doubtful; see the notes after them.", "values": {"host_band_gap_eV": 1.9, "stable_charges": [1, 0, -1, -3], "further_charges_may_be_stable": true, "transition_levels": [{"charges": "+1/0", "above_valence_band_eV": 0.5, "below_conduction_band_eV": 1.4}, {"charges": "0/-1", "above_valence_band_eV": 0.59, "below_conduction_band_eV": 1.31}, {"charges": "-1/-3", "above_valence_band_eV": 1.69, "below_conduction_band_eV": 0.21}], "formation_energy_with_fermi_level_at_valence_band_top_eV": {"+1": 0.66, "0": 1.16, "-1": 1.75, "-2": 3.63, "-3": 5.13}, "formation_energy_with_fermi_level_in_mid_gap_eV": 0.8, "growth_for_these_energies": {"favours_the_defect": "most", "chemical_potentials_from_elements_at_0_K_eV": {"As": -0.27}, "in_equilibrium_with": ["solid AsSe₂ from Alexandria"]}, "opposite_growth": {"chemical_potentials_from_elements_at_0_K_eV": {"As": -0.07}, "in_equilibrium_with": ["solid As₄Se₄ from the Materials Project"], "adds_to_formation_energy_eV": 0.19}, "unpaired_electrons": {"+1": 0, "0": 1, "-1": 0, "-3": 0}, "capture_of_a_carrier": {"charge_before": 0, "captures": "electron", "zero_phonon_line_eV": 1.31, "relaxation_energy_eV": 0.43, "mean_phonon_energy_meV": 12, "huang_rhys_factor": 34.9, "classical_barrier_to_nonradiative_capture_eV": 0.44, "emission_peak_if_radiative_eV": 0.87, "emission_width_at_300_K_eV": 0.36}}, "structure": {"cell": {"a": 6.063, "b": 9.103, "c": 10.547, "alpha": 102.12, "beta": 102.63, "gamma": 89.73}, "sites": [["As", "2i", 0.0573, 0.1292, 0.1643], ["As", "2i", 0.1786, 0.8173, 0.3373], ["As", "2i", 0.3925, 0.6878, 0.6667], ["As", "2i", 0.3942, 0.3701, 0.8275], ["Se", "2i", 0.0545, 0.2848, 0.8804], ["Se", "2i", 0.0854, 0.0779, 0.3829], ["Se", "2i", 0.2316, 0.3792, 0.2438], ["Se", "2i", 0.2604, 0.4275, 0.6104], ["Se", "2i", 0.3219, 0.7824, 0.8853], ["Se", "2i", 0.4955, 0.881, 0.2551]], "relaxed_in": "r²SCAN+rVV10", "starting_structure": "a guess, made by putting other elements into another crystal's structure, and relaxing or resizing it with learned potentials"}, "ground_state": {"method": "r²SCAN+rVV10", "program": "our DFT code", "energy_above_hull_meV_per_atom": 21, "magnetic_order": "none"}, "notes_on_the_results": {"notes": ["From another starting structure this defect rearranged the whole cell, so a lower form exists, its energies are upper limits, and its levels may be wrong.", "Charges from +1 to −3 were calculated, in a supercell of 60 atoms whose images lie 11.0 Å apart. There, at one mean-value k-point, away from Γ, VASP relaxed 34 defect structures with PBEsol, and then, with r²SCAN+rVV10, the best at each charge that the defect held. A relaxation stops, often at its first step in the second functional, once it is predicted to gain under 4 meV more in the first or 8 meV in the second, and that gain is counted. One that runs out of steps may have up to 50 meV left. The size correction (after Kumagai and Oba) uses a static permittivity of 7.2 to 10.2 by axis. Of two sites it is on the one that is lowest at a charge of −3, by 0.18 eV in PBEsol. Its other charges were started only there, and on another site its levels may differ. Of the four sites that As has, only three were calculated.", "Aligned by the mean electrostatic potential, HSE06's valence-band top lies 0.22 eV below r²SCAN+rVV10's, and its conduction-band bottom 0.27 eV above r²SCAN+rVV10's, whose gap is 1.41 eV with the supercell's settings. Unless it is said below, a deep level stays put while those edges move, so its depth changes by that edge's shift.", "The level (−1/−3) takes more than one electron at once (negative U), and there the charge −2 lies 0.19 eV higher.", "At a charge of −3, its 3 nearest Se (at first 2.42 Å away) move by up to 0.5 Å outwards and 0.1 Å inwards. At a charge of −1, one Se atom nearby moves 1.4 Å towards the site, and then has 1 Se at 2.34 Å and 1 As at 2.48 Å. At a charge of 0, with one unpaired electron and 63% of the atoms' spin on one As and one Se, one Se atom nearby moves 1.7 Å towards the site, and then has 2 Se at 2.35 to 2.61 Å and 1 As at 2.75 Å. At a charge of +1, one Se atom nearby moves 2.5 Å, into the empty site, and then has 2 Se at 2.41 Å and 1 As at 2.63 Å.", "At a charge of 0 the defect can capture an electron from the conduction-band bottom, which frees 1.31 eV. The atoms then move, by 8.0 amu^½ Å in mass-weighted distance, and give 0.43 eV to phonons, so the emission peaks at 0.87 eV. Of that relaxation, 0.04 eV is the correction for the cell's size, mostly for the ions' polarisation beyond it. The motion and its forces are only those within the cell. By the forces that set off that motion, the phonons' mean energy is 12 meV, and so the Huang–Rhys factor is 35. That makes the band 0.17 eV wide at half its height in the cold, and 0.36 eV at 300 K. The two states' parabolas cross 0.44 eV up, which is the classical barrier to capture without light. Any error in HSE06's gap passes into these energies. Stiff modes rule the phonons' mean energy, so the Huang–Rhys factor is a lower bound. In our tests in GaN, this method's emission peaks were 0.15 to 0.9 eV too low.", "At a charge of +1 and −1 at least one starting structure didn't settle, or rearranged the whole cell, and is left out. It didn't settle on every site, so a lower one may have been missed. At a charge of −1 or above, the vacancy's holes can bond the anions around it in many ways. So further starting structures brought those anions together, or moved one towards the empty site. The most promising new structures, if any, were also relaxed in r²SCAN+rVV10, and count where it finds them clearly lower. A still lower one isn't ruled out. That near the conduction-band bottom, and at so high a charge, (−1/−3) may not lie in the gap at all, given the error of the correction for the cell's size.", "With the Fermi level less than 0.19 eV below the conduction-band bottom its energy is below zero, so it would form until it had pushed the Fermi level back.", "The size correction reaches 1.8 eV, so the energy at a charge of −3 is less sure. The level (−1/−3) lies inside r²SCAN's own conduction band, and would leave the gap if it moved with that edge to HSE06's. The charge 0 is stable by only 0.05 eV, which is within this method's error, so it may not be stable at all. No charge more positive than +1 was calculated, though one was stable low in the gap for most such vacancies that we took further, so a level may be missing. At a charge of +1 it has in effect become Se on As's site beside a vacancy of Se. No barrier to that change was calculated, so a plain vacancy may persist, with other levels. Only the nearest neighbours are listed, so longer bonds may be left out.", "The remaining notes are on the crystal's structure and ground state.", "The crystal lies 21 meV per atom above another structure of this formula, a measured one (COD 9011471) in space group P2_1/c."], "on_the_method": {"known_error": "This sort of defect wasn't checked systematically, but donors' levels deeper than 0.1 eV were 0.4 eV from measured ones on average, and anion vacancies' 0.6 eV; formation energies were 0.5 eV off for Schottky and Frenkel pairs, nearly all in halides, and a like calculation of neutral oxygen vacancies was 0.8 eV off."}}, "run_times": {"this_property": ["Our DFT code, r²SCAN single point (20 atoms, 24 k-points): 25 s on 4 vCPUs (AMD EPYC).", "Our DFT code, r²SCAN single point (20 atoms, 72 k-points): 20 s on 16 vCPUs (AMD EPYC).", "Our DFT code, r²SCAN single point with band energies, 3 runs (20 atoms, 24 k-points): from 15 s (bands at 15 k-points) to 26 s (bands at 84 k-points) on 16 vCPUs (AMD EPYC), summing to 61 s.", "Our DFT code, HSE06 single point with band energies (20 atoms, 30 k-points, bands at 4 k-points): 6.8 min on 32 vCPUs (Intel Xeon).", "Our DFT code, r²SCAN single point with band energies (20 atoms, 45 k-points, bands at 4 k-points): 17 s on 16 vCPUs (Intel Xeon).", "Our DFT code, r²SCAN DFPT Γ-point phonons, permittivity and Born charges with their ground state (20 atoms, 36 k-points, further k-points of its own for the field's response): 4.5 min on 16 vCPUs (Intel Xeon).", "pydefect, finite-size charge corrections, 47 runs: 1 to 6 s each on 4 vCPUs, summing to 2.0 min.", "Its runs, timed or not, include those on the perfect crystal, and any on an element, but not those behind its hull of competing phases."]}}